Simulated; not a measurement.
{"formula": "BaCu2SiSe4", "space_group": "P3_221", "property": "relaxed structure and formation energy", "method": {"name": "r²SCAN", "program": "dft", "known_error": "On compounds other than oxides and halides in our tests, it missed measured formation enthalpies by 0.06 eV per atom and volumes by 1.6% on average. Its competing phases and elements may have used any of our builds. Put on one zero, their energies agreed within 0.13 meV per atom in nine of ten, but about one magnetic run in fifty ended in another state."}, "notes": ["A learned potential took the relaxation's first steps, and DFT finished it. No distortion of lower symmetry was looked for, except any that an order of spins or orbitals brings, so the crystal may be unstable against one.", "The hull is built from a list of measured and predicted phases of these elements, in the same method. Most of those were relaxed by a learned potential and then loosely by DFT, which in a few left the potential's cell as it was.", "In our tests the cohesive energies of 22 transition metals missed by 0.4 eV per atom on average, and a compound carries its elements' errors in proportion.", "A label such as Se1 counts that element's sites, in the structure's order.", "The formation energy is relative to bcc Ba, fcc Cu, diamond Si and trigonal Se.", "r²SCAN puts Cu's and Ag's filled d levels too high, so such a compound's gap is typically 0.6 to 1.1 eV too narrow, and can close."], "values": {"formation_energy_eV_per_atom": -0.917, "energy_above_hull_meV_per_atom": 11, "cohesive_energy_eV_per_atom": 3.99, "band_gap_eV": 1.56, "gap_is_direct": true, "least_direct_gap_eV": 1.56, "density_g_per_cm3": 5.21, "volume_Å3_per_atom": 24.25, "magnetic_order": "none", "dimensions_of_bonding": 3, "is_polar": false, "nearest_neighbours_Å": {"Si–Se": 2.29, "Cu–Se": 2.44, "Ba–Se": 3.3}, "neighbours": {"Ba": "8 Se at 3.30 to 3.36 Å", "Cu": "4 Se at 2.44 to 2.51 Å [CuSe₄, with angles of 96 to 129°]", "Si": "4 Se at 2.29 Å [SiSe₄ tetrahedron, angles 104 to 114°]", "Se1": "1 Si at 2.29 Å, 2 Cu at 2.44 and 2.51 Å and 2 Ba at 3.35 and 3.36 Å", "Se2": "1 Si at 2.29 Å, 2 Cu at 2.46 and 2.47 Å and 2 Ba at 3.30 and 3.31 Å"}, "shortest_distances_of_other_pairs_Å": {"Ba–Cu": 3.57, "Cu–Si": 3.8}, "lowest_mixture_of_other_formulas": [{"formula": "Cu3SiSe4", "space_group": "I-42m", "share_of_atoms": 0.5, "formation_energy_eV_per_atom": -0.36, "structure_is_from": "OQMD"}, {"formula": "Ba2SiSe4", "space_group": "P2_1/m", "share_of_atoms": 0.438, "formation_energy_eV_per_atom": -1.711, "structure_is_from": "the Materials Project"}, {"formula": "Cu", "share_of_atoms": 0.062}], "energy_above_that_mixture_meV_per_atom": 11}, "measured": ["Measured: band gap 2.62 eV (powder).", "Measured on Cu2BaSiSe4 (trigonal): density 5.281 g/cm³ (single crystal, calculated from X-ray cell)."], "structure": {"cell": {"a": 6.46, "c": 16.105}, "sites": [["Ba", "3a", 0.4497, 0, "2/3"], ["Cu", "6c", 0.0756, 0.4235, 0.5782], ["Si", "3b", 0.2844, 0, "1/6"], ["Se", "6c", 0.0331, 0.5186, 0.9449], ["Se", "6c", 0.0936, 0.7684, 0.5048]], "relaxed_in": "r²SCAN", "before_relaxation": {"source": "a calculated one from the Materials Cloud three-dimensional crystals database, as copied in the data set Massive Atomic Diversity", "space_group": "P3_221", "cell": {"a": 6.395, "c": 15.94}, "sites": [["Ba", "3a", 0.4561, 0, "2/3"], ["Cu", "6c", 0.0747, 0.426, 0.5785], ["Si", "3b", 0.2857, 0, "1/6"], ["Se", "6c", 0.0313, 0.5236, 0.9459], ["Se", "6c", 0.0979, 0.7708, 0.5051]]}}, "notes_on_the_results": {"notes": ["Through its 8 Se, Ba shares faces with 2 Cu, edges with 4 Cu and 2 Si, and corners with 8 Ba, 2 Cu and 4 Si. Through its 4 Se, Cu shares a face with 1 Ba, edges with 2 Ba, and corners with 1 Ba, 4 Cu (Cu–Se–Cu 125 to 128°) and 4 Si. Through its 4 Se, Si shares edges with 2 Ba, and corners with 4 Ba and 8 Cu.", "Another structure of this formula, one from our own calculations in space group Ama2, lies 5 meV per atom below the crystal. That structure has a formation energy of −0.923 eV per atom and 24.7 Å³ per atom, and is listed with 16 atoms in its primitive cell. On its own mesh of k-points, that structure's gap is 1.6 eV in r²SCAN.", "No moments survive from a start with parallel spins.", "The band gap is direct, at Γ."]}, "run_times": {"relaxation_and_ground_state": ["The learned potential PET-MAD, first guess at the structure, which DFT may not use (24 atoms): 15 s on 4 vCPUs (AMD EPYC).", "r²SCAN single point, 2 runs (24 atoms): 56 s (72 k-points) and 61 s (36 k-points, spin-polarised) on 4 vCPUs (AMD EPYC).", "r²SCAN relaxation (24 atoms, 36 k-points, 4 steps): 16 s on 16 vCPUs (AMD EPYC).", "r²SCAN single point with band energies (24 atoms, 36 k-points, bands at 33 k-points): 31 s on 16 vCPUs (AMD EPYC).", "r²SCAN single point with band energies, 2 runs (24 atoms, 36 k-points): 35 s (bands at 6 k-points) and 39 s (bands at 7 k-points) on 4 vCPUs (AMD EPYC).", "Together these used 26 vCPU-minutes."]}}